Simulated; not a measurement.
{"formula": "Zn3InGaO6", "space_group": "R3m", "property": "point defect", "of": {"defect": "Er on In's site"}, "method": {"name": "r²SCAN supercell at one k-point, searched from several starting structures in PBEsol, corrected for its size, and set against HSE06's band edges, with the 4f electrons of Er held in the core, as many as Er³⁺ has", "program": "VASP 6.6.1, with our DFT code for the band edges and the permittivity, and pydefect 0.10.1 for the correction", "known_error": "This sort of defect wasn't checked systematically, but donors' levels deeper than 0.1 eV were 0.4 eV from measured ones on average, and anion vacancies' 0.6 eV; any level at which the 4f shell of Er gains or loses an electron is missing, and so is any charge that needs one; formation energies were 0.5 eV off for Schottky and Frenkel pairs, nearly all in halides, and a like calculation of neutral oxygen vacancies was 0.8 eV off."}, "notes": ["Charges from +2 to −2 were calculated, in a supercell of 99 atoms whose images lie 9.9 Å apart. There, at one mean-value k-point, away from Γ, VASP relaxed 16 defect structures with PBEsol, and then, with r²SCAN, the best at each charge that the defect held. A relaxation stops, often at its first step in the second functional, once it is predicted to gain under 4 meV more in the first or 8 meV in the second, and that gain is counted. One that runs out of steps may have up to 50 meV left. The size correction (after Kumagai and Oba) uses a static permittivity of 9.6 to 11.5 by axis.", "The 4f electrons of Er are held in the core, so any band edge, level or trapping that they would bring is left out.", "An electron that might trap itself beside it wasn't sought. Only the nearest neighbours are listed, so longer bonds may be left out.", "The remaining notes are on the crystal's structure and ground state.", "The gap of an oxide of Zn, Cd, In or tetravalent Sn in r²SCAN is often half the real one."], "caution": "Some of these results are doubtful; see the notes after them.", "values": {"stable_charges": null, "transition_levels": null, "formation_energy_with_fermi_level_at_valence_band_top_eV": null, "formation_energy_with_fermi_level_in_mid_gap_eV": null}, "structure": {"cell": {"a": 3.288, "c": 41.393}, "sites": [["Zn", "3a", 0, 0, 0], ["Zn", "3a", 0, 0, 0.1243], ["Zn", "3a", 0, 0, 0.5197], ["In", "3a", 0, 0, 0.2599], ["Ga", "3a", 0, 0, 0.3955], ["O", "3a", 0, 0, 0.0624], ["O", "3a", 0, 0, 0.1719], ["O", "3a", 0, 0, 0.3481], ["O", "3a", 0, 0, 0.4431], ["O", "3a", 0, 0, 0.5671], ["O", "3a", 0, 0, 0.9528]], "relaxed_in": "r²SCAN", "starting_structure": "a calculated one from the Materials Project"}, "ground_state": {"method": "r²SCAN", "program": "our DFT code", "energy_above_hull_meV_per_atom": 14, "magnetic_order": "none"}, "notes_on_the_results": {"notes": ["The band edges are HSE06's, by our DFT code, 2.8 eV apart. Aligned by the mean electrostatic potential, HSE06's valence-band top lies 0.92 eV below r²SCAN's, and its conduction-band bottom 0.32 eV above r²SCAN's, whose gap is 1.55 eV with the supercell's settings. Unless it is said below, a deep level stays put while those edges move, so its depth changes by that edge's shift.", "The defect's levels aren't settled, since the search for a trapped hole found only one that has at most a quarter of its orbital on any one atom, and whose depth this method can't give.", "What follows is what came out all the same, and none of it is settled. The states that are counted give no level in the gap.", "At a charge of 0, it has 6 O at 2.23 Å, where In had 6 O at 2.19 Å.", "Formation energy, not settled: 0.52 eV with the Fermi level in mid-gap (0.52 eV at the valence-band top and 0.52 eV at the conduction-band bottom), under the conditions of growth that favour the defect most, with chemical potentials, counted from the elements at 0 K, of −5.37 eV for Er and 0.00 eV for In, in equilibrium with solid In₂O₃ from the Materials Project, solid ZnO from the Materials Project, solid ZnGa₂O₄ from the Materials Project and solid Er₃Ga₅O₁₂ from the Materials Project. These energies put the crystal 14 meV per atom above its competing phases of other formulas, which is within the functional's error, so it is taken as level with them, which narrows the chemical potentials' range or fixes them.", "These further numbers aren't settled. At a charge of +1 the search for a trapped hole found one that is bound by 0.03 eV, but only 14% of it lies on its leading atom. The distortion that traps the hole costs 0.63 eV, so that its light would peak at 2.13 eV."]}, "run_times": {"this_property": ["Our DFT code, r²SCAN single point (11 atoms, 100 k-points): 7 s on 4 vCPUs (Intel Xeon Platinum 8488C).", "Our DFT code, HSE06 single point with band energies (11 atoms, 100 k-points, bands at 1 k-point): 48 s on 16 vCPUs (AMD EPYC).", "Our DFT code, r²SCAN single point with band energies (11 atoms, 169 k-points, bands at 4 k-points): 10 s on 4 vCPUs (AMD EPYC).", "Our DFT code, r²SCAN DFPT Γ-point phonons, permittivity and Born charges with their ground state (11 atoms, 128 k-points, further k-points of its own for the field's response): 62 s on 16 vCPUs (AMD EPYC).", "pydefect, finite-size charge corrections, 17 runs: 2 to 4 s each on 4 vCPUs, summing to 38 s.", "Its runs, timed or not, include those on the perfect crystal, and any on an element, but not those behind its hull of competing phases."]}}